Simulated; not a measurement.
{"formula": "Zr3MnNi8", "space_group": "R3m", "property": "magnetocrystalline anisotropy and orbital moments", "method": {"name": "r²SCAN with spin–orbit coupling, in the projected form, by second variation, summed by tetrahedra", "program": "dft", "known_error": "On 20 ferromagnetic metals in our tests, given their measured structures and orders, it had the measured easy direction for 16 and the anisotropy constant within a factor of two for 10, but another order can reverse its sign. r²SCAN has no unique form for spins that can tilt. On 60 random magnets with small cells, in the DFT code but with smearing, older PAW data and coarser k-meshes, the spin–orbit part in its multicollinear form, which we trust less, differed from the projected form's by a median of 21%, and had the other sign for 6. In the projected form, second variation came within 10% of self-consistent runs for 56 of the 58 of those that had both."}, "notes": ["The anisotropy is for 0 K, and includes the dipolar energy. We haven't tested the orbital moments against measurements.", "An element's sites are numbered as they come in the structure.", "The remaining notes are on the crystal's structure and ground state.", "r²SCAN can give a metal moments that are too large, or that the real one lacks, and can choose the wrong order."], "structure": {"cell": {"a": 4.822, "c": 23.778}, "sites": [["Zr", "3a", 0, 0, 0], ["Zr", "3a", 0, 0, 0.1278], ["Zr", "3a", 0, 0, 0.516], ["Mn", "3a", 0, 0, 0.6373], ["Ni", "3a", 0, 0, 0.3188], ["Ni", "3a", 0, 0, 0.8188], ["Ni", "9b", 0.1663, 0.8337, 0.4024], ["Ni", "9b", 0.1685, 0.8315, 0.9026]], "relaxed_in": "r²SCAN", "starting_structure": "a calculated one from the Alexandria database"}, "values": {"anisotropy_constant_MJ_per_m3": -0.14, "anisotropy_energy_meV_per_magnetic_atom": -0.14, "easy_plane_at_right_angles_to": "c", "direction_is_clear_of_the_k_point_error": true, "field_that_turns_it_out_of_the_plane_T": 0.91, "spin_magnetisation_T": 0.37, "orbital_moments_μB": {"spins along c": {"Zr1": -0.004, "Zr2": -0.003, "Zr3": -0.006, "Mn": 0.009, "Ni1": 0.028, "Ni2": 0.015, "Ni3": 0.007, "Ni4": 0.016}, "spins along a": {"Zr1": -0.007, "Zr2": -0.005, "Zr3": -0.004, "Mn": 0.014, "Ni1": 0.02, "Ni2": 0.009, "Ni3": 0.008, "Ni4": 0.016}}}, "ground_state": {"method": "r²SCAN", "program": "dft", "energy_above_hull_meV_per_atom": 12, "magnetic_order": "ferromagnetic"}, "notes_on_the_results": {"notes": ["Spin–orbit coupling is added to the collinear state by second variation. In r²SCAN the spin moments within atomic spheres are Zr1 −0.08, Zr2 −0.09, Zr3 −0.10, Mn 3.94, Ni1 0.39, Ni2 0.19, Ni3 0.16, Ni4 0.29 μB. The magnetic atoms are taken to be those of Mn.", "The spins lie in the plane at right angles to c. Along c they cost 0.135 meV per magnetic atom more, so K = −0.136 MJ/m³, to within about 0.020 from the k-points and how they are summed.", "In meV per magnetic atom, the energy along a less that along c is made of −0.103 from spin–orbit coupling in second variation with smearing, +0.009 from removing the smearing and −0.041 from the dipolar fields between the atoms (without a sample's shape). Half the change in each element's spin–orbit energy is Zr −0.033, Mn −0.028, Ni −0.041. That splits what two elements cause together equally between them, and would add up to the first part if second order were exact.", "Orbital moments are means over a site's atoms, projected on orthogonalised (Löwdin) atomic orbitals, in second variation, and positive where parallel to the atom's spin.", "As a magnet it has no easy axis, and so no magnetic hardness.", "The dipolar part is summed over the spin density of the run without spin–orbit coupling. It leaves out each atom's field on itself, taking an atom to be all the points that lie nearest to it.", "In its projected form, r²SCAN sees the spin density only along the direction that is being tested, so a tilt of the spins away from that direction has no exchange field.", "The finest k-mesh has 2,048 points. The directions' energies are summed on it by tetrahedra, which have no smearing but converge more slowly with the k-mesh. The density, the spin and orbital moments and the elements' shares have a Gaussian smearing of 0.1 eV. The PAW data and the cutoff, of 528 eV, are the defaults of the DFT code."]}, "run_times": {"this_property": ["r²SCAN single point (12 atoms, 256 k-points, spin-polarised): 63 s on 4 vCPUs (Intel Xeon).", "NumPy and SciPy, dipolar sum over the spin density: 8 s on 4 vCPUs (Intel Xeon).", "r²SCAN single point with force-theorem magnetic anisotropy, continued from the converged state (12 atoms, 256 k-points, 2,048-point k-mesh for the non-self-consistent bands, spin-polarised): 9.2 min on 4 vCPUs (Intel Xeon).", "Together these used 42 vCPU-minutes."]}}